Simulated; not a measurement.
{"series": "On surfaces of ZrF₄, a metal atom takes 2 C₂H₅ in exchange for the surface's halide", "what_changes": "the face or the site", "about": "These values are gathered from the members' own records, and the series may have further members that aren't given here. A pair of members is compared in the methods that have both. The methods disagree on it if two put it in opposite orders, each by more than any stated margin, and it's otherwise too close to tell if one is within that margin. Signs are counted likewise. A percentage is null where the mean size is within the margin. Agreement between methods doesn't show that they're right.", "quantities": [{"quantity": "the energy to take up the last ligand from its acid, in eV", "methods_and_checks": ["A model of a step in thermal atomic layer etching. Materials and reagents are varied systematically, so this pair needn't be a known or workable etch. Each value is the energy of its equation's right side less the left, so a large positive one is a very unfavourable step. What isn't in square brackets is a gas. Each gas is the one written molecule, though some would condense or form dimers, as those of Al and Ga do strongly. Plane-wave PAW DFT, with no zero-point terms. Learned potentials proposed the structures, r²SCAN+rVV10 converged them, and any other method is a single point on those. RPBE has no dispersion term, so can put a state that dispersion binds, as it does a large adsorbed molecule, far too high. This sort missed our check against the temperatures at which chlorosilanes and TiCl₄ begin to etch fluoride powders, which tests only an order. Over 17 cases, the energy of an atom's whole removal from one flat face in r²SCAN+rVV10 put 28 of 38 like pairs (74%) in the measured order, where the mark was 75% and chance gives 50%. Those cases rest on seven slabs, and no other ligand or sort of surface was tested. With two or more ligands on the atom, one search alone can miss a far lower form. "], "members": [{"member": "amorphous ZrF₄", "note": "[Zr with 1 C₂H₅] + C₂H₆ → [Zr with 2 C₂H₅] + HF. With 2 C₂H₅, a form with a ligand on a neighbouring atom may lie lower. Its own record lists a doubt.", "r²SCAN+rVV10": 2.63, "HSE06-D3(BJ)": 2.46, "rev-vdW-DF2": 2.54, "RPBE": 2.66, "ωB97M-V": 2.55}, {"member": "β-ZrF₄(-111)", "note": "[Zr with 1 C₂H₅] + C₂H₆ → [Zr with 2 C₂H₅] + HF. With 2 C₂H₅, a form with a ligand on a neighbouring atom may lie lower.", "r²SCAN+rVV10": 2.78, "HSE06-D3(BJ)": 2.53, "rev-vdW-DF2": 2.69, "RPBE": 2.99, "ωB97M-V": 2.81}, {"member": "β-ZrF₄(100)", "note": "[Zr with 1 C₂H₅] + C₂H₆ → [Zr with 2 C₂H₅] + HF. With 2 C₂H₅, a form with a ligand on a neighbouring atom may lie lower.", "r²SCAN+rVV10": 2.77, "HSE06-D3(BJ)": 2.68, "rev-vdW-DF2": 2.76, "RPBE": 3.33, "ωB97M-V": 2.71}, {"member": "β-ZrF₄(100) with one added ZrF₄ unit", "note": "[Zr with 1 C₂H₅] + C₂H₆ → [Zr with 2 C₂H₅] + HF. It starts from a rebuilt surface, 0.06 eV below the prepared one in r²SCAN+rVV10, in which the Zr atom has 6 F as neighbours. HSE06-D3(BJ), rev-vdW-DF2 and above all RPBE put the prepared surface below the rebuilt one, which shifts their values wherever only one side is rebuilt. With 2 C₂H₅, a form with a ligand on a neighbouring atom may lie lower.", "r²SCAN+rVV10": 2.31, "HSE06-D3(BJ)": 2.2, "rev-vdW-DF2": 2.28, "RPBE": 2.63, "ωB97M-V": 2.27}], "agreement": {"margin": 0.03, "all methods but RPBE": {"on_each_member's_sign": {"agree": 4, "disagree": 0}, "on_each_pair's_order": {"agree": 5, "disagree": 1}}, "all methods": {"on_each_member's_sign": {"agree": 4, "disagree": 0}, "on_each_pair's_order": {"agree": 4, "disagree": 1, "too_close_to_tell": 1}}, "HSE06-D3(BJ) against r²SCAN+rVV10": {"on_each_member's_sign": {"agree": 4, "disagree": 0}, "on_each_pair's_order": {"agree": 5, "disagree": 0, "too_close_to_tell": 1}, "mean_difference": -0.155, "mean_absolute_difference_as_percent_of_the_mean_size": 5.9, "mean_absolute_difference_in_changes_between_members_as_percent_of_their_mean_size": 34.8}, "rev-vdW-DF2 against r²SCAN+rVV10": {"on_each_member's_sign": {"agree": 4, "disagree": 0}, "on_each_pair's_order": {"agree": 5, "disagree": 0, "too_close_to_tell": 1}, "mean_difference": -0.055, "mean_absolute_difference_as_percent_of_the_mean_size": 2.1, "mean_absolute_difference_in_changes_between_members_as_percent_of_their_mean_size": 19.4}, "ωB97M-V against r²SCAN+rVV10": {"on_each_member's_sign": {"agree": 4, "disagree": 0}, "on_each_pair's_order": {"agree": 5, "disagree": 0, "too_close_to_tell": 1}, "mean_difference": -0.0375, "mean_absolute_difference_as_percent_of_the_mean_size": 2.0, "mean_absolute_difference_in_changes_between_members_as_percent_of_their_mean_size": 22.6}, "RPBE against r²SCAN+rVV10": {"on_each_member's_sign": {"agree": 4, "disagree": 0}, "on_each_pair's_order": {"agree": 4, "disagree": 0, "too_close_to_tell": 2}, "mean_difference": 0.28, "mean_absolute_difference_as_percent_of_the_mean_size": 10.7, "mean_absolute_difference_in_changes_between_members_as_percent_of_their_mean_size": 109.7}}}, {"quantity": "the energy for the atom to leave with its ligands, in eV", "methods_and_checks": ["A model of a step in thermal atomic layer etching. Materials and reagents are varied systematically, so this pair needn't be a known or workable etch. Each value is the energy of its equation's right side less the left, so a large positive one is a very unfavourable step. What isn't in square brackets is a gas. Each gas is the one written molecule, though some would condense or form dimers, as those of Al and Ga do strongly. Plane-wave PAW DFT, with no zero-point terms. Learned potentials proposed the structures, r²SCAN+rVV10 converged them, and any other method is a single point on those. RPBE has no dispersion term, so can put a state that dispersion binds, as it does a large adsorbed molecule, far too high. This sort missed our check against the temperatures at which chlorosilanes and TiCl₄ begin to etch fluoride powders, which tests only an order. Over 17 cases, the energy of an atom's whole removal from one flat face in r²SCAN+rVV10 put 28 of 38 like pairs (74%) in the measured order, where the mark was 75% and chance gives 50%. Those cases rest on seven slabs, and no other ligand or sort of surface was tested. With two or more ligands on the atom, one search alone can miss a far lower form. "], "members": [{"member": "amorphous ZrF₄", "note": "[Zr with 2 C₂H₅] → [vacancy] + ZrF₂(C₂H₅)₂. With 2 C₂H₅, a form with a ligand on a neighbouring atom may lie lower. Its own record lists a doubt.", "r²SCAN+rVV10": 2.99, "HSE06-D3(BJ)": 2.95, "rev-vdW-DF2": 2.51, "ωB97M-V": 3.01}, {"member": "β-ZrF₄(-111)", "note": "[Zr with 2 C₂H₅] → [vacancy] + ZrF₂(C₂H₅)₂. With 2 C₂H₅, a form with a ligand on a neighbouring atom may lie lower.", "r²SCAN+rVV10": 2.57, "HSE06-D3(BJ)": 2.4, "rev-vdW-DF2": 1.88, "RPBE": -0.01, "ωB97M-V": 2.5}, {"member": "β-ZrF₄(100)", "note": "[Zr with 2 C₂H₅] → [vacancy] + ZrF₂(C₂H₅)₂. With 2 C₂H₅, a form with a ligand on a neighbouring atom may lie lower.", "r²SCAN+rVV10": 3.53, "HSE06-D3(BJ)": 3.2, "rev-vdW-DF2": 2.56, "RPBE": -0.16, "ωB97M-V": 3.61}, {"member": "β-ZrF₄(100) with one added ZrF₄ unit", "note": "[Zr with 2 C₂H₅] → [vacancy] + ZrF₂(C₂H₅)₂. It starts from a rebuilt surface, 0.06 eV below the prepared one in r²SCAN+rVV10, in which the Zr atom has 6 F as neighbours. HSE06-D3(BJ), rev-vdW-DF2 and above all RPBE put the prepared surface below the rebuilt one, which shifts their values wherever only one side is rebuilt. With 2 C₂H₅, a form with a ligand on a neighbouring atom may lie lower.", "r²SCAN+rVV10": 2.62, "HSE06-D3(BJ)": 2.27, "rev-vdW-DF2": 1.89, "RPBE": -0.06, "ωB97M-V": 2.62}]}, {"quantity": "the energy of the whole removal from this site, in eV", "methods_and_checks": ["A model of a step in thermal atomic layer etching. Materials and reagents are varied systematically, so this pair needn't be a known or workable etch. Each value is the energy of its equation's right side less the left, so a large positive one is a very unfavourable step. What isn't in square brackets is a gas. Each gas is the one written molecule, though some would condense or form dimers, as those of Al and Ga do strongly. Plane-wave PAW DFT, with no zero-point terms. Learned potentials proposed the structures, r²SCAN+rVV10 converged them, and any other method is a single point on those. RPBE has no dispersion term, so can put a state that dispersion binds, as it does a large adsorbed molecule, far too high. This sort missed our check against the temperatures at which chlorosilanes and TiCl₄ begin to etch fluoride powders, which tests only an order. Over 17 cases, the energy of an atom's whole removal from one flat face in r²SCAN+rVV10 put 28 of 38 like pairs (74%) in the measured order, where the mark was 75% and chance gives 50%. Those cases rest on seven slabs, and no other ligand or sort of surface was tested. With two or more ligands on the atom, one search alone can miss a far lower form. "], "members": [{"member": "amorphous ZrF₄", "note": "[surface] + 2 C₂H₆ → [vacancy] + ZrF₂(C₂H₅)₂ + 2 HF. Its own record lists a doubt.", "r²SCAN+rVV10": 7.95, "HSE06-D3(BJ)": 7.52, "rev-vdW-DF2": 7.29, "RPBE": 6.43, "ωB97M-V": 7.9}, {"member": "β-ZrF₄(-111)", "note": "[surface] + 2 C₂H₆ → [vacancy] + ZrF₂(C₂H₅)₂ + 2 HF.", "r²SCAN+rVV10": 7.72, "HSE06-D3(BJ)": 7.21, "rev-vdW-DF2": 6.92, "RPBE": 5.62, "ωB97M-V": 7.67}, {"member": "β-ZrF₄(100)", "note": "[surface] + 2 C₂H₆ → [vacancy] + ZrF₂(C₂H₅)₂ + 2 HF.", "r²SCAN+rVV10": 8.42, "HSE06-D3(BJ)": 7.89, "rev-vdW-DF2": 7.46, "RPBE": 5.74, "ωB97M-V": 8.42}, {"member": "β-ZrF₄(100) with one added ZrF₄ unit", "note": "[surface] + 2 C₂H₆ → [vacancy] + ZrF₂(C₂H₅)₂ + 2 HF. It starts from a rebuilt surface, 0.06 eV below the prepared one in r²SCAN+rVV10, in which the Zr atom has 6 F as neighbours. HSE06-D3(BJ), rev-vdW-DF2 and above all RPBE put the prepared surface below the rebuilt one, which shifts their values wherever only one side is rebuilt.", "r²SCAN+rVV10": 7.07, "HSE06-D3(BJ)": 6.33, "rev-vdW-DF2": 6.11, "ωB97M-V": 7.04}]}, {"quantity": "the energy to take up the last ligand from another reagent, in eV", "methods_and_checks": ["A model of a step in thermal atomic layer etching. Materials and reagents are varied systematically, so this pair needn't be a known or workable etch. Each value is the energy of its equation's right side less the left, so a large positive one is a very unfavourable step. What isn't in square brackets is a gas. Each gas is the one written molecule, though some would condense or form dimers, as those of Al and Ga do strongly. Plane-wave PAW DFT, with no zero-point terms. Learned potentials proposed the structures, r²SCAN+rVV10 converged them, and any other method is a single point on those. RPBE has no dispersion term, so can put a state that dispersion binds, as it does a large adsorbed molecule, far too high. This sort missed our check against the temperatures at which chlorosilanes and TiCl₄ begin to etch fluoride powders, which tests only an order. Over 17 cases, the energy of an atom's whole removal from one flat face in r²SCAN+rVV10 put 28 of 38 like pairs (74%) in the measured order, where the mark was 75% and chance gives 50%. Those cases rest on seven slabs, and no other ligand or sort of surface was tested. With two or more ligands on the atom, one search alone can miss a far lower form. "], "members": [{"member": "amorphous ZrF₄", "note": "[Zr with 1 C₂H₅] + Zn(C₂H₅)₂ → [Zr with 2 C₂H₅] + ZnF(C₂H₅). With 2 C₂H₅, a form with a ligand on a neighbouring atom may lie lower. Its own record lists a doubt.", "r²SCAN+rVV10": 1.31, "HSE06-D3(BJ)": 1.24, "rev-vdW-DF2": 1.27, "RPBE": 1.37, "ωB97M-V": 1.29}, {"member": "β-ZrF₄(-111)", "note": "[Zr with 1 C₂H₅] + Zn(C₂H₅)₂ → [Zr with 2 C₂H₅] + ZnF(C₂H₅). With 2 C₂H₅, a form with a ligand on a neighbouring atom may lie lower.", "r²SCAN+rVV10": 1.47, "HSE06-D3(BJ)": 1.31, "rev-vdW-DF2": 1.42, "RPBE": 1.71, "ωB97M-V": 1.55}, {"member": "β-ZrF₄(100)", "note": "[Zr with 1 C₂H₅] + Zn(C₂H₅)₂ → [Zr with 2 C₂H₅] + ZnF(C₂H₅). With 2 C₂H₅, a form with a ligand on a neighbouring atom may lie lower.", "r²SCAN+rVV10": 1.45, "HSE06-D3(BJ)": 1.46, "rev-vdW-DF2": 1.49, "RPBE": 2.05, "ωB97M-V": 1.45}, {"member": "β-ZrF₄(100) with one added ZrF₄ unit", "note": "[Zr with 1 C₂H₅] + Zn(C₂H₅)₂ → [Zr with 2 C₂H₅] + ZnF(C₂H₅). It starts from a rebuilt surface, 0.06 eV below the prepared one in r²SCAN+rVV10, in which the Zr atom has 6 F as neighbours. HSE06-D3(BJ), rev-vdW-DF2 and above all RPBE put the prepared surface below the rebuilt one, which shifts their values wherever only one side is rebuilt. With 2 C₂H₅, a form with a ligand on a neighbouring atom may lie lower.", "r²SCAN+rVV10": 0.99, "HSE06-D3(BJ)": 0.99, "rev-vdW-DF2": 1.02, "RPBE": 1.35, "ωB97M-V": 1.0}], "agreement": {"margin": 0.03, "all methods but RPBE": {"on_each_member's_sign": {"agree": 4, "disagree": 0}, "on_each_pair's_order": {"agree": 5, "disagree": 1}}, "all methods": {"on_each_member's_sign": {"agree": 4, "disagree": 0}, "on_each_pair's_order": {"agree": 4, "disagree": 1, "too_close_to_tell": 1}}, "HSE06-D3(BJ) against r²SCAN+rVV10": {"on_each_member's_sign": {"agree": 4, "disagree": 0}, "on_each_pair's_order": {"agree": 5, "disagree": 0, "too_close_to_tell": 1}, "mean_difference": -0.055, "mean_absolute_difference_as_percent_of_the_mean_size": 4.6, "mean_absolute_difference_in_changes_between_members_as_percent_of_their_mean_size": 36.7}, "rev-vdW-DF2 against r²SCAN+rVV10": {"on_each_member's_sign": {"agree": 4, "disagree": 0}, "on_each_pair's_order": {"agree": 5, "disagree": 0, "too_close_to_tell": 1}, "mean_difference": -0.005, "mean_absolute_difference_as_percent_of_the_mean_size": 3.1, "mean_absolute_difference_in_changes_between_members_as_percent_of_their_mean_size": 21.5}, "ωB97M-V against r²SCAN+rVV10": {"on_each_member's_sign": {"agree": 4, "disagree": 0}, "on_each_pair's_order": {"agree": 5, "disagree": 0, "too_close_to_tell": 1}, "mean_difference": 0.0175, "mean_absolute_difference_as_percent_of_the_mean_size": 2.1, "mean_absolute_difference_in_changes_between_members_as_percent_of_their_mean_size": 19.6}, "RPBE against r²SCAN+rVV10": {"on_each_member's_sign": {"agree": 4, "disagree": 0}, "on_each_pair's_order": {"agree": 4, "disagree": 0, "too_close_to_tell": 2}, "mean_difference": 0.315, "mean_absolute_difference_as_percent_of_the_mean_size": 24.1, "mean_absolute_difference_in_changes_between_members_as_percent_of_their_mean_size": 110.1}}}, {"quantity": "the energy of the whole removal from this site by that reagent, in eV", "methods_and_checks": ["A model of a step in thermal atomic layer etching. Materials and reagents are varied systematically, so this pair needn't be a known or workable etch. Each value is the energy of its equation's right side less the left, so a large positive one is a very unfavourable step. What isn't in square brackets is a gas. Each gas is the one written molecule, though some would condense or form dimers, as those of Al and Ga do strongly. Plane-wave PAW DFT, with no zero-point terms. Learned potentials proposed the structures, r²SCAN+rVV10 converged them, and any other method is a single point on those. RPBE has no dispersion term, so can put a state that dispersion binds, as it does a large adsorbed molecule, far too high. This sort missed our check against the temperatures at which chlorosilanes and TiCl₄ begin to etch fluoride powders, which tests only an order. Over 17 cases, the energy of an atom's whole removal from one flat face in r²SCAN+rVV10 put 28 of 38 like pairs (74%) in the measured order, where the mark was 75% and chance gives 50%. Those cases rest on seven slabs, and no other ligand or sort of surface was tested. With two or more ligands on the atom, one search alone can miss a far lower form. "], "members": [{"member": "amorphous ZrF₄", "note": "[surface] + 2 Zn(C₂H₅)₂ → [vacancy] + ZrF₂(C₂H₅)₂ + 2 ZnF(C₂H₅). Its own record lists a doubt.", "r²SCAN+rVV10": 5.31, "HSE06-D3(BJ)": 5.09, "rev-vdW-DF2": 4.76, "ωB97M-V": 5.38}, {"member": "β-ZrF₄(-111)", "note": "[surface] + 2 Zn(C₂H₅)₂ → [vacancy] + ZrF₂(C₂H₅)₂ + 2 ZnF(C₂H₅).", "r²SCAN+rVV10": 5.08, "HSE06-D3(BJ)": 4.77, "rev-vdW-DF2": 4.39, "RPBE": 3.05, "ωB97M-V": 5.15}, {"member": "β-ZrF₄(100)", "note": "[surface] + 2 Zn(C₂H₅)₂ → [vacancy] + ZrF₂(C₂H₅)₂ + 2 ZnF(C₂H₅).", "r²SCAN+rVV10": 5.78, "HSE06-D3(BJ)": 5.45, "rev-vdW-DF2": 4.93, "RPBE": 3.18, "ωB97M-V": 5.89}, {"member": "β-ZrF₄(100) with one added ZrF₄ unit", "note": "[surface] + 2 Zn(C₂H₅)₂ → [vacancy] + ZrF₂(C₂H₅)₂ + 2 ZnF(C₂H₅). It starts from a rebuilt surface, 0.06 eV below the prepared one in r²SCAN+rVV10, in which the Zr atom has 6 F as neighbours. HSE06-D3(BJ), rev-vdW-DF2 and above all RPBE put the prepared surface below the rebuilt one, which shifts their values wherever only one side is rebuilt.", "r²SCAN+rVV10": 4.43, "HSE06-D3(BJ)": 3.89, "rev-vdW-DF2": 3.58, "ωB97M-V": 4.52}]}]}